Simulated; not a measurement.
{"formula": "ZrAg", "space_group": "P4/nmm", "property": "electron–phonon coupling and superconductivity", "method": {"name": "Harmonic phonons and their coupling to the electrons by linear response in r²SCAN, without spin–orbit coupling, and then the isotropic Eliashberg equations, with an assumed μ* of 0.13, the conventional value (arXiv:cond-mat/9604124), which we take at the phonons' root mean square energy", "program": "dft", "known_error": "In our tests on 39 superconductors it gave 0.3 to 5.5 times the measured transition temperature, and typically 1.3 times, on 20 its λ was typically 1.5 times the value inferred from experiment, and a few metals that hardly superconduct, or don't, got transitions of up to 12 K."}, "notes": ["The mesh of phonons stands for a supercell 12 Å wide. The electrons' smearing of 0.4 eV, with which the phonons were calculated, can hide a weak charge-density wave. For the sums over the Fermi surface, the phonons and their coupling were interpolated onto a much denser mesh.", "A transition temperature of zero means that none was found down to 0.1 K."], "caution": "Some of these results are doubtful; see the notes after them.", "structure": {"origin_choice": 2, "cell": {"a": 3.48, "c": 6.607}, "sites": [["Zr", "2c", 0.25, 0.25, 0.1443], ["Ag", "2c", 0.25, 0.25, 0.6128]], "relaxed_in": "r²SCAN", "starting_structure": "a measured one from the Crystallography Open Database"}, "values": {"electron_phonon_coupling_lambda": 0.28, "lambda_by_the_element_that_moves": {"Zr": 0.14, "Ag": 0.14}, "three_lowest_branches_share_of_lambda_percent": 35, "most_strongly_coupled_share_of_the_zone_that_gives_half_of_lambda_percent": 44, "superconducting_temperature_K": 0.0, "superconducting_temperature_at_other_mu_star_K": {"0.10": 0, "0.16": 0}, "superconducting_temperature_anisotropic_K": 0.0, "sommerfeld_coefficient_with_phonon_enhancement_mJ_per_K2_per_mol_of_formula_units": 3.3, "states_of_both_spins_at_fermi_level_per_eV_per_atom": 0.55, "plasma_energy_eV": 4.5, "root_mean_square_fermi_speed_1e6_m_per_s": 0.53, "coupling_weighted_logarithmic_mean_phonon_energy_meV": 14, "coupling_weighted_root_mean_square_phonon_energy_meV": 17, "lambda_times_mean_square_phonon_energy_meV2": 80, "phonon_energy_below_which_half_of_lambda_lies_meV": 15, "highest_phonon_energy_meV": 27}, "ground_state": {"method": "r²SCAN", "program": "dft", "energy_above_hull_meV_per_atom": 0, "magnetic_order": "none"}, "notes_on_the_results": {"notes": ["With an eighth of the points on the mesh for the Fermi surface, λ comes out within 1%. The full mesh's density of states is within 3% of the converged one. The phonons' own mesh wasn't refined. At q = (0, 0, 0.5), q = (0.5, 0, 0), q = (0.5, 0, 0.5) and q = (0.5, 0.5, 0) in the reciprocal axes of the cell that is given, where a distortion would double the primitive cell, the phonons are merely interpolated, so an instability there could be missed."]}, "run_times": {"this_property": ["r²SCAN single point (4 atoms, 128 k-points): 8 s on 4 vCPUs (Intel Xeon).", "r²SCAN relaxation (4 atoms, 486 k-points, 3 steps): 7 s on 4 vCPUs (Intel Xeon).", "r²SCAN relaxation (4 atoms, 2,700 k-points, 3 steps): 10 s on 16 vCPUs (AMD EPYC).", "r²SCAN DFPT electron–phonon coupling with its ground state, Boltzmann resistivity and Eliashberg equations (4 atoms, 486 k-points, 18-point q-mesh, 9,216-point fine k- and q-mesh): 46 min on 16 vCPUs (Intel Xeon).", "Together these used 12 vCPU-hours."]}}